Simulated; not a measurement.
{"formula": "ZrRu3Al2", "space_group": "P4/mmm", "property": "Mössbauer parameters", "of": {"nucleus": "99Ru"}, "method": {"name": "r²SCAN", "program": "dft", "known_error": "In our tests its isomer shifts missed 11 measured ones by 0.06 mm/s on average, of a range of 1.9."}, "notes": ["The parameters are for atoms at rest. Velocities are for the γ ray of 89.4 keV. The coupling is eQVzz, for the excited level's tabulated quadrupole moment Q of +231 mb (Stone, IAEA, INDC(NDS)-0833, 2021). A site's number counts its element's sites in the structure's order.", "The isomer shift is against Ru metal, from the density at the nucleus by a straight line that is fitted to the measured shifts of 11 sites. Four of those are complex ions, which we calculated in salts of our own choice. We haven't compared this nucleus's calculated couplings with measured ones."], "values": {"sites": {"Ru1": {"isomer_shift_mm_per_s": -0.44, "quadrupole_coupling_mm_per_s": -0.21, "Vzz_1e21_V_per_m2": -2.68, "asymmetry": 0, "Vzz_axis": "along c (towards a neighbouring Ru)"}, "Ru2": {"isomer_shift_mm_per_s": -0.26, "quadrupole_coupling_mm_per_s": 0.05, "Vzz_1e21_V_per_m2": 0.58, "asymmetry": 0, "Vzz_axis": "along c (towards a neighbouring Ru)"}}, "mean_isomer_shift_mm_per_s": -0.32}, "structure": {"cell": {"a": 3.112, "c": 9.08}, "sites": [["Zr", "1a", 0, 0, 0], ["Ru", "1d", 0.5, 0.5, 0.5], ["Ru", "2h", 0.5, 0.5, 0.1806], ["Al", "2g", 0, 0, 0.343]], "relaxed_in": "r²SCAN", "starting_structure": "a calculated one from the Alexandria database"}, "ground_state": {"method": "r²SCAN", "program": "dft", "energy_above_hull_meV_per_atom": 45, "magnetic_order": "none"}, "notes_on_the_results": {"notes": ["At Ru1, a coarser mesh of k-points changes the quadrupole coupling by 0.02 mm/s.", "At Ru2, a coarser mesh of k-points changes the quadrupole coupling by 0.01 mm/s.", "By Löwdin's projections, Ru1's d orbitals hold 7.60 electrons, and dxy + dx²−y² − (dxz + dyz)/2 − dz² is −0.01, with z along the axis of Vzz; Ru2's d orbitals hold 7.53 electrons, and dxy + dx²−y² − (dxz + dyz)/2 − dz² is −0.02, with z along the axis of Vzz. These counts move charge from anions to cations, so they compare only between sites with like neighbours, and to about 0.03 electron. A positive imbalance makes Vzz more positive, but uneven p orbitals, which aren't counted, often outweigh it."]}, "run_times": {"this_property": ["r²SCAN single point with electric field gradients (6 atoms, 4,332 k-points): 6 s on 16 vCPUs (AMD EPYC).", "r²SCAN single point with electric field gradients (6 atoms, 2,000 k-points): 15 s on 4 vCPUs (AMD EPYC).", "r²SCAN single point (6 atoms, 968 k-points): 7 s on 4 vCPUs (AMD EPYC).", "Together these used 3.1 vCPU-minutes."]}}